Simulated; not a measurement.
{"formula": "ZnInON", "space_group": "Pca2_1", "property": "elastic stiffness", "method": {"name": "r²SCAN, from the stresses under strains of about 1% with the atoms relaxed, at 0 K", "program": "dft", "known_error": "In our tests of r²SCAN on semiconductors and insulators without moments, the bulk modulus was typically 6% from the measured one (167 crystals), and the shear modulus 4%, mostly too high (57)."}, "notes": ["The constants are the independent ones, in Voigt's notation, with x along a and y in the plane of a and b.", "The first three moduli are a polycrystal's, as Hill's means of Reuss's and Voigt's bounds, and they give the sound speeds and the Debye temperature. The hydrostatic bulk modulus is a single crystal's, in the limit of zero pressure. The minimum conductivity is Cahill's estimate of what vibrations alone would carry in the same solid fully disordered, at high temperature, and isn't the crystal's.", "An elastically stable crystal can still have unstable vibrations.", "The remaining notes are on the crystal's structure and ground state.", "The gap of an oxide of Zn, Cd, In or tetravalent Sn in r²SCAN is often half the real one."], "structure": {"cell": {"a": 5.875, "b": 6.817, "c": 5.464}, "sites": [["Zn", "4a", 0.0842, 0.1222, 0], ["In", "4a", 0.0801, 0.6324, 0.0019], ["O", "4a", 0.0925, 0.1096, 0.6263], ["N", "4a", 0.0721, 0.6387, 0.6116]], "relaxed_in": "r²SCAN", "starting_structure": "a calculated one from the Open Quantum Materials Database"}, "values": {"bulk_modulus_GPa": 137, "shear_modulus_GPa": 47.3, "young_modulus_GPa": 127, "poisson_ratio": 0.35, "elastically_stable": true, "elastic_constants_GPa": {"C11": 202, "C12": 119, "C13": 92.3, "C22": 217, "C23": 101, "C33": 198, "C44": 42.1, "C55": 46.4, "C66": 47.5}, "density_g_per_cm3": 6.38, "hydrostatic_bulk_modulus_GPa": 137, "bulk_modulus_bounds_GPa": [137, 138], "shear_modulus_bounds_GPa": [47.0, 47.5], "universal_anisotropy_index": 0.06, "bulk_over_shear_modulus": 2.91, "young_moduli_along_x_y_z_GPa": [127, 133, 141], "linear_compressibilities_along_x_y_z_per_TPa": [2.51, 1.88, 2.93], "longitudinal_sound_speed_km_per_s": 5.6, "transverse_sound_speed_km_per_s": 2.72, "mean_sound_speed_km_per_s": 3.06, "debye_temperature_K": 381, "minimum_lattice_thermal_conductivity_W_per_m_K": 1.1}, "ground_state": {"method": "r²SCAN", "program": "dft", "energy_above_hull_meV_per_atom": 33, "magnetic_order": "none"}, "run_times": {"this_property": ["r²SCAN relaxation in a fixed cell for the elastic constants, 7 runs (16 atoms, 240 k-points): from 19 s (2 steps) to 46 s (5 steps) on 16 vCPUs (AMD EPYC), summing to 4.2 min."]}}